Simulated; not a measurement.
{"fragment": "SiHI2", "formula": "SiHI2", "covered_by": "Si*, 21 in the cell, or 13.7 a nm²", "face": "NbSi₂(10-12)", "about": "Part of a network of reactions for the thermal atomic layer deposition of NbSi2 on itself. The slab was cut from the crystal at rev-vdW-DF2's lattice (a = 4.810, c = 6.607 Å), and is 7.6 Å thick, with its lowest 52% of atoms held and Si outermost. In rev-vdW-DF2 it had the lowest surface energy, by only 1 to 3%, of 24 endings of 6 low-index faces that aren't polar, each in its smallest cell, at chemical potentials midway between those of the film's equilibria with its two neighbouring solids. In rev-vdW-DF2's tests of this slab with Cl, CO and an adatom, a finer k-mesh than the energies' moved an energy of adsorption by up to 0.006 eV (0.5%), a wider cell (where the site was the same) by 0.01 eV (1.0%), and more held layers by 0.03 eV (2.5%), where the percentages are of those energies' mean size.", "method": "Plane-wave PAW DFT in our DFT code. rev-vdW-DF2 made the structures and vibrations, from starts that learned potentials proposed, and r²SCAN+rVV10, optB88-vdW and RPBE are single points on those structures. optB88-vdW is close kin to rev-vdW-DF2, so their agreement shows little. RPBE has no dispersion, so it binds large fragments too weakly, to the slab and to each other. A star marks what is adsorbed. Energies are electronic, with no zero-point energy unless they say so. PET-MAD ran with D3 dispersion. The slab is Nb27Si60, with its lowest 45 atoms held, in a cell of 1.53 nm² by 27.5 Å, with a dipole correction. Its k-mesh is 2×2 shifted for structures and 3×3 shifted for energies, which are extrapolated from a Gaussian smearing of 0.2 eV. Each energy had a search for lower electronic states. rev-vdW-DF2's also tested for a magnet, and the other methods have spin only where it found one. In a bond or a structure the slab's atoms are marked (s) and the layer's (l), and z is from the slab's highest atom under the layer alone. Atoms count as bonded within 1.22 times the sum of their covalent radii plus 0.1 Å, and hollows of different stacking aren't told apart. Wavenumbers are with the slab held still, so by the reduced mass the stretch of a bond to one of its atoms is too low, by up to about half where that atom is much the lighter. The layer is held still too, so the stretch of a heavy atom's bond to one of its light atoms can be several times too low. The layer serves as the surface. Its atoms stay near their places in the lowest arrangement found in which all touch the slab, and none of the slab's moves by over about 1.8 Å. Each energy is taken against that layer alone. Whatever the equation names is added to the whole layer. Whether such a layer would form, or last at a process's temperature, isn't tested here.", "the_layer_alone_in_rev-vdW-DF2": {"copies_by_their_bonds": {"Si to 1 Nb and 1 Si": 9, "Si to 1 Si": 4, "Si to 2 Nb and 2 Si": 2, "Si to 1 Nb and 3 Si": 2, "Si to 1 Nb and 2 Si": 2, "Si to 2 Nb and 1 Si": 1, "Si to 2 Si": 1}, "contacts_of_bonding_length_between_copies": {"Si–Si": 29}}, "known_errors": ["Against 9 binding energies of H, O and small molecules on Ru, Rh and Ir, derived from measurements, the mean absolute error was 0.33 eV (29% of the mean size) in rev-vdW-DF2, 0.49 (43%) in r²SCAN+rVV10, 0.33 (29%) in optB88-vdW and 0.29 (25%) in RPBE. In rev-vdW-DF2, all of them were too strong. RPBE's error is mostly that of NH₃ and two alkanes, which it binds too weakly or not at all. In rev-vdW-DF2, 7 differences between them of over 0.2 eV (0.61 on average) were 25% off, and 100% had the right sign. So rev-vdW-DF2 missed our pass mark (0.2 eV and 25%, with differences under 50% off and 85% right in sign). Trends between faces are barely tested. No measured case had a halogen, a precursor or a large ligand, or was on Mo or a compound.", "That check is of clean faces. Among spectators only two values were checked, water's binding among O on Ru and CO's barrier to burning among O on Rh (with 0.44 of a layer, against the measured 0.5), and the mean absolute error was 0.18 eV (20% of the mean size) in rev-vdW-DF2, 0.33 (37%) in r²SCAN+rVV10, 0.18 (21%) in optB88-vdW and 0.27 (30%) in RPBE. These are too few for a pass.", "A lower arrangement may exist. A fragment that is no step's reactant has seldom had such a start.", "Of 161 random states and tops on covered faces, a search twice as long from another seed found one lower by over 0.1 eV for 29 (18%), by 1.12 eV at most, and only a higher one for 25. It found one for 1 of the 2 that had none.", "In 14 random cases with no spin in the narrower cells, VASP's r²SCAN+rVV10 gave the saddles' heights over their two ends within 0.008 eV of this program's on average (1.0% of their mean size), and 0.04 eV at worst."], "search": "The learned potential PET-MAD relaxed 112 starts, and then 64 changes to the lowest. Another learned potential relaxed the lowest again, with more starts. DFT relaxed 5 of the proposed structures.", "reaction": "2 HI(g) + SiH4(g) → SiHI2* + 2.5 H2(g)", "its_energy_eV": {"covered": {"rev-vdW-DF2": -2.5, "r²SCAN+rVV10": -2.58, "optB88-vdW": -2.57, "RPBE": -1.41, "range": "1.17 eV, 52% of their mean size (0.08 eV without RPBE)", "signs": "agree"}, "clean": {"rev-vdW-DF2": -2.64, "r²SCAN+rVV10": -2.62, "optB88-vdW": -2.62, "RPBE": -1.5}}, "rise_from_the_clean_face_eV": {"rev-vdW-DF2": 0.14, "r²SCAN+rVV10": 0.04, "optB88-vdW": 0.05, "RPBE": 0.09, "range": "0.10 eV, of values near zero (0.10 eV without RPBE)", "signs": "agree"}, "in_rev-vdW-DF2": {"bonded": "Si to 1 Si", "bonded_on_the_clean_face": "Si to 1 Nb; I to 1 Nb and 1 Si", "bonds_to_the_slab_Å": {"Si2–Si(l)": [2.35]}, "own_bonds_Å": {"I1–Si2": 2.5, "Si2–H3": 1.5, "Si2–I4": 2.49}, "bader_charge_e": -0.17, "bader_charges_e": {"I1": -0.47, "Si2": 1.39, "H3": -0.62, "I4": -0.48}, "work_function_eV": {"the_layer_alone": 4.68, "with_it": 4.82}, "wavenumbers_cm-1": "16 25 27 49 56 90 242 339 346 653 665 2081", "structure_Å": "I1 0.00 0.00 3.95; Si2 -1.54 -1.91 3.46; H3 -2.91 -1.37 3.74; I4 -1.17 -3.72 5.11; Si(l) -1.23 -2.81 1.31"}, "doubts": ["Some of these results are doubtful; see the notes after them."], "notes_on_the_results": {"doubts": ["In rev-vdW-DF2 2 of 5 starts of SiHI2* on the clean face didn't stay as they were. The lowest of those became SiHI* + I*, 0.64 eV below the given state, which may be short-lived."]}, "run_times": ["a search for a fragment's layers with the learned potential PET-MAD (120 atoms): 4,608 s on 16 vCPUs (AMD EPYC).", "anneals by molecular dynamics, and relaxations with a learned potential, and not DFT (108 atoms): 109 s on one shared H100.", "relaxations with a learned potential, and not DFT, 2 runs (108 to 112 atoms): 1 to 26 s each on one shared H100.", "rev-vdW-DF2 relaxation of a slab in our DFT code, 9 runs (108 to 112 atoms): 69 to 471 s each on 16 vCPUs (AMD EPYC, Intel Xeon).", "rev-vdW-DF2 single point on a slab in our DFT code, with a search for lower electronic states, 4 runs (108 to 112 atoms): 25 to 704 s each on 16 vCPUs (AMD EPYC, Intel Xeon).", "a search for a fragment's poses with the learned potential PET-MAD (112 atoms): 441 s on 16 vCPUs (AMD EPYC).", "r²SCAN+rVV10 single point on a slab in our DFT code, with a search for lower electronic states, 2 runs (108 to 112 atoms): 385 to 526 s each on 16 vCPUs (Intel Xeon).", "optB88-vdW single point on a slab in our DFT code, with a search for lower electronic states, 2 runs (108 to 112 atoms): 79 to 140 s each on 16 vCPUs (AMD EPYC, Intel Xeon).", "RPBE single point on a slab in our DFT code, with a search for lower electronic states, 2 runs (108 to 112 atoms): 55 to 109 s each on 16 vCPUs (AMD EPYC, Intel Xeon).", "rev-vdW-DF2 force constants of an adsorbate by finite differences in our DFT code (112 atoms): 813 s on 16 vCPUs (Intel Xeon)."]}